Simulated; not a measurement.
{"formula": "LaAgO3", "space_group": "Pbcm", "property": "phonon spectrum", "method": {"name": "harmonic phonons by finite displacements in r²SCAN", "program": "The DFT code for the forces and phonopy 4.13 for the interpolation, with our own scripts for the force constants and sums", "known_error": "In our tests of r²SCAN on insulators without moments, the highest optical frequency at Γ, without any longitudinal shift, was typically 1.3% from the measured one (91 crystals) and the entropy at 298 K 1.2% (62), with nine in ten within about 6 and 4%, but one soft polar mode was 30% too low."}, "notes": ["The force constants are from frozen waves at 8 distinct wavevectors, on a superlattice that is at least 8 Å across.", "The LO–TO splitting is from Born charges and ε∞ found by perturbation theory with r²SCAN.", "The optical frequencies at Γ are without the shift of the longitudinal modes.", "On a superlattice under 10 Å across the displacements may be off by 5% or more, since it has few of the long waves on which they rest.", "The sums over the modes are given whether or not the crystal survives to each temperature, and leave out anharmonicity and thermal expansion.", "An instability between the calculated wavevectors could be missed, as could a weak one to a uniform strain.", "The Debye temperature is that of a Debye spectrum with the same mean frequency, and can lie far from the usual one, which rests on the sound waves.", "The dispersion's lines are in the reciprocal axes of the conventional cell, and run from Γ up to the wave that doubles the primitive cell. A point with * is interpolated, which is least sure for the lowest branches, and can make a real mode imaginary. At ζ = 0 the longitudinal modes have their shift for that direction. On a superlattice under 10 Å across, a low mode with * can be off by half or more, as one was in our test of HfVGe.", "Wavevectors q are in the reciprocal axes of the conventional cell.", "The remaining notes are on the crystal's structure and ground state.", "In our tests on oxides and fluorides of Cu or Ag that is beyond divalent, the gap in r²SCAN was typically 45 to 65% narrower than HSE06's, which may itself be too wide."], "caution": "The crystal's structure or ground state is in some doubt; see the notes after the results.", "values": {"has_imaginary_modes": false, "highest_frequency_cm-1": 648, "optical_frequencies_at_gamma_cm-1": [60, 65, 74, 79, 98, 104, 116, 118, 119, 120, 128, 128, 133, 149, 154, 162, 175, 178, 179, 180, 183, 194, 216, 242, 243, 261, 278, 288, 300, 312, 319, 322, 323, 335, 340, 362, 367, 371, 380, 399, 401, 429, 433, 446, 465, 524, 542, 543, 565, 567, 576, 589, 590, 599, 621, 622, 644], "highest_longitudinal_frequency_at_gamma_cm-1": 648, "frequencies_at_zone_boundary_cm-1": {"q = (0, 1/2, 0)": [35, 35, 36, 36, 62, 62, 94, 94, 100, 100, 119, 119, 128, 128, 131, 131, 161, 161, 166, 166, 177, 177, 194, 194, 206, 206, 242, 242, 276, 276, 291, 291, 318, 318, 320, 320, 351, 351, 369, 369, 376, 376, 400, 400, 438, 438, 461, 461, 530, 530, 556, 556, 573, 573, 591, 591, 622, 622, 644, 644], "q = (1/2, 0, 0)": [57, 81, 89, 93, 97, 107, 109, 110, 117, 119, 121, 122, 122, 131, 134, 145, 147, 163, 169, 169, 184, 185, 186, 189, 197, 226, 233, 234, 274, 276, 293, 300, 306, 312, 333, 339, 341, 350, 356, 358, 395, 397, 399, 407, 428, 430, 466, 467, 520, 539, 547, 569, 569, 569, 576, 589, 593, 608, 613, 636], "q = (0, 0, 1/2)": [72, 72, 78, 78, 92, 92, 94, 94, 110, 110, 110, 110, 131, 131, 136, 136, 169, 169, 177, 177, 185, 185, 190, 190, 250, 250, 252, 252, 257, 257, 280, 280, 324, 324, 325, 325, 338, 338, 342, 342, 378, 378, 385, 385, 423, 423, 425, 425, 559, 559, 565, 565, 575, 575, 581, 581, 619, 619, 634, 634], "q = (1/2, 1/2, 0)": [74, 74, 89, 89, 91, 91, 116, 116, 117, 117, 123, 123, 130, 130, 135, 135, 158, 158, 168, 168, 187, 187, 190, 190, 206, 206, 231, 231, 282, 282, 291, 291, 308, 308, 339, 339, 345, 345, 358, 358, 396, 396, 398, 398, 432, 432, 466, 466, 527, 527, 559, 559, 575, 575, 582, 582, 592, 592, 630, 630], "q = (0, 1/2, 1/2)": [75, 75, 75, 75, 93, 93, 93, 93, 110, 110, 110, 110, 133, 133, 133, 133, 172, 172, 172, 172, 190, 190, 190, 190, 251, 251, 251, 251, 268, 268, 268, 268, 324, 324, 324, 324, 341, 341, 341, 341, 382, 382, 382, 382, 424, 424, 424, 424, 562, 562, 562, 562, 578, 578, 578, 578, 627, 627, 627, 627], "q = (1/2, 0, 1/2)": [82, 82, 82, 82, 89, 89, 112, 112, 123, 123, 131, 131, 146, 146, 147, 147, 153, 153, 156, 156, 184, 184, 188, 188, 229, 229, 249, 249, 275, 275, 277, 277, 327, 327, 331, 331, 347, 347, 348, 348, 407, 407, 411, 411, 436, 436, 438, 438, 547, 547, 559, 559, 575, 575, 576, 576, 597, 597, 602, 602], "q = (1/2, 1/2, 1/2)": [84, 84, 84, 84, 98, 98, 98, 98, 127, 127, 127, 127, 146, 146, 146, 146, 155, 155, 155, 155, 186, 186, 186, 186, 238, 238, 238, 238, 278, 278, 278, 278, 329, 329, 329, 329, 347, 347, 347, 347, 409, 409, 409, 409, 437, 437, 437, 437, 553, 553, 553, 553, 576, 576, 576, 576, 599, 599, 599, 599]}, "dispersion_cm-1": {"(ζ, 0, 0)": {"ζ = 0": [0, 0, 0, 60, 65, 74, 79, 98, 105, 116, 118, 119, 128, 128, 133, 138, 149, 154, 162, 175, 178, 179, 180, 183, 196, 216, 242, 243, 261, 288, 300, 312, 319, 322, 323, 335, 340, 362, 367, 371, 373, 380, 399, 401, 429, 443, 446, 471, 524, 542, 543, 565, 567, 575, 589, 590, 599, 621, 644, 645], "ζ = 1/4*": [51, 55, 61, 84, 85, 86, 88, 112, 112, 116, 120, 128, 131, 137, 139, 147, 149, 158, 165, 168, 173, 177, 180, 186, 186, 224, 236, 238, 269, 283, 299, 307, 310, 318, 323, 338, 344, 357, 357, 360, 396, 396, 400, 405, 421, 436, 461, 466, 521, 540, 545, 568, 570, 575, 579, 587, 597, 613, 629, 640], "ζ = 1/2": [57, 81, 89, 93, 97, 107, 109, 110, 117, 119, 121, 122, 122, 131, 134, 145, 147, 163, 169, 169, 184, 185, 186, 189, 197, 226, 233, 234, 274, 276, 293, 300, 306, 312, 333, 339, 341, 350, 356, 358, 395, 397, 399, 407, 428, 430, 466, 467, 520, 539, 547, 569, 569, 569, 576, 589, 593, 608, 613, 636]}, "(0, ζ, 0)": {"ζ = 0": [0, 0, 0, 60, 65, 74, 79, 98, 104, 116, 118, 119, 120, 128, 130, 133, 149, 154, 175, 178, 179, 180, 183, 190, 195, 216, 242, 243, 274, 278, 288, 300, 312, 319, 322, 323, 335, 362, 367, 371, 372, 380, 399, 401, 433, 446, 453, 465, 524, 542, 543, 565, 567, 575, 589, 593, 621, 622, 644, 644], "ζ = 1/4*": [18, 18, 31, 51, 52, 85, 86, 86, 100, 112, 117, 119, 126, 128, 130, 132, 153, 157, 170, 174, 176, 179, 192, 193, 195, 214, 242, 243, 274, 278, 288, 296, 314, 319, 322, 322, 341, 359, 368, 370, 373, 379, 399, 400, 434, 442, 457, 464, 526, 536, 550, 562, 570, 575, 589, 592, 622, 622, 644, 644], "ζ = 1/2": [35, 35, 36, 36, 62, 62, 94, 94, 100, 100, 119, 119, 128, 128, 131, 131, 161, 161, 166, 166, 177, 177, 194, 194, 206, 206, 242, 242, 276, 276, 291, 291, 318, 318, 320, 320, 351, 351, 369, 369, 376, 376, 400, 400, 438, 438, 461, 461, 530, 530, 556, 556, 573, 573, 591, 591, 622, 622, 644, 644]}, "(0, 0, ζ)": {"ζ = 0": [0, 0, 0, 60, 65, 74, 79, 98, 104, 116, 118, 119, 120, 128, 128, 133, 154, 162, 162, 175, 178, 179, 180, 183, 195, 238, 242, 243, 261, 278, 288, 300, 312, 319, 322, 323, 340, 343, 362, 367, 371, 380, 399, 401, 429, 433, 446, 465, 541, 542, 543, 565, 575, 589, 590, 599, 621, 622, 644, 648], "ζ = 1/4*": [38, 41, 73, 80, 81, 82, 91, 99, 105, 113, 115, 117, 120, 133, 134, 137, 148, 156, 161, 166, 181, 186, 189, 202, 223, 244, 245, 253, 258, 269, 276, 297, 317, 322, 324, 324, 333, 352, 353, 356, 360, 377, 408, 410, 412, 414, 437, 443, 542, 549, 556, 558, 587, 588, 597, 605, 610, 612, 632, 645], "ζ = 1/2": [72, 72, 78, 78, 92, 92, 94, 94, 110, 110, 110, 110, 131, 131, 136, 136, 169, 169, 177, 177, 185, 185, 190, 190, 250, 250, 252, 252, 257, 257, 280, 280, 324, 324, 325, 325, 338, 338, 342, 342, 378, 378, 385, 385, 423, 423, 425, 425, 559, 559, 565, 565, 575, 575, 581, 581, 619, 619, 634, 634]}}, "density_of_states": {"bin_width_cm-1": 40, "percent_of_modes": [0, 4, 13, 12, 11, 3, 6, 5, 11, 4, 7, 2, 0, 5, 10, 5, 0]}, "mean_frequency_cm-1": 302, "mean_frequency_by_element_cm-1": {"Ag": 200, "La": 131, "O": 394}, "debye_temperature_of_the_mean_frequency_K": 580, "widest_gap_cm-1": 49, "branch_groups": [{"branches": 48, "range_cm-1": [0, 471], "kinetic_energy_percent": {"O": 52, "La": 25, "Ag": 23}}, {"branches": 12, "range_cm-1": [520, 648], "kinetic_energy_percent": {"O": 90}}], "zero_point_energy_meV_per_atom": 56.2, "vibrational_free_energy_meV_per_atom": {"50 K": 56, "100 K": 54, "200 K": 42, "298 K": 22, "600 K": -77, "1000 K": -264}, "vibrational_entropy_J_per_K_mol_atoms": {"50 K": 1.8, "100 K": 6.5, "200 K": 15.7, "298 K": 23.1, "600 K": 38.7, "1000 K": 51.0}, "isochoric_heat_capacity_J_per_K_mol_atoms": {"50 K": 4.0, "100 K": 9.7, "200 K": 16.9, "298 K": 20.3, "600 K": 23.6, "1000 K": 24.4}, "isochoric_specific_heat_at_298_K_J_per_g_K": 0.345, "mean_on_site_force_constant_N_per_m": {"Ag": 397, "La": 162, "O": 166}, "rms_displacement_along_one_axis_at_298_K_Å": {"Ag": 0.071, "La": 0.071, "O": 0.088}, "rms_displacement_along_one_axis_at_0_K_Å": {"Ag": 0.034, "La": 0.033, "O": 0.058}, "rms_displacement_by_axis_at_298_K_Å": {"Ag": {"a": 0.083, "b": 0.069, "c": 0.061}, "La": {"a": 0.07, "b": 0.076, "c": 0.068}, "O": {"a": 0.093, "b": 0.09, "c": 0.08}}}, "structure": {"cell": {"a": 4.018, "b": 13.094, "c": 5.7}, "sites": [["Ag", "4d", 0.0773, 0.1721, 0.25], ["La", "4d", 0.2623, 0.9182, 0.25], ["O", "4c", 0.8305, 0.25, 0], ["O", "8e", 0.255, 0.0796, 0.0068]], "relaxed_in": "r²SCAN", "starting_structure": "a calculated one from the Open Quantum Materials Database"}, "ground_state": {"method": "r²SCAN", "program": "dft", "energy_above_hull_meV_per_atom": 0, "magnetic_order": "none"}, "notes_on_the_results": {"notes": ["The zone's boundary is listed only where a wave doubles the cell. The softest mode there has 51% of its kinetic energy on La, 34% on Ag and 15% on O, and moves the atoms mostly along a.", "The remaining notes are on the crystal's structure and ground state.", "Learned potentials relaxed some other structures of this formula and put them higher, and DFT didn't calculate them, so one may still be lower."]}, "run_times": {"this_property": ["r²SCAN single point (20 atoms, 96 k-points): 21 s on 4 vCPUs (AMD EPYC).", "r²SCAN single point, 77 runs: from 14 s (20 atoms, 96 k-points) to 65 s (40 atoms, 48 k-points) on 16 vCPUs, summing to 39 min.", "r²SCAN DFPT permittivity and Born charges with their ground state (20 atoms, 48 k-points, further k-points of its own for the field's response): 44 s on 16 vCPUs (AMD EPYC).", "phonopy, phonon spectrum and thermal properties from given force constants (20 atoms): 3 s on 4 vCPUs (AMD EPYC).", "phonopy, phonon density of states from given force constants (20 atoms): 2 s on 4 vCPUs (AMD EPYC).", "phonopy, phonon dispersion from given force constants (20 atoms): 2 s on 4 vCPUs (AMD EPYC).", "Together these used 11 vCPU-hours."]}}